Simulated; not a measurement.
{"formula": "Co(OH)Cl", "space_group": "P6_3mc", "property": "a calculation that gave no result", "of": {"calculation": "the peeling of one layer"}, "method": {"name": "the peeling of one layer, for the crystal as relaxed in r²SCAN+U+rVV10 (U = 2.3 eV on Co)", "program": "The DFT code for the ground state"}, "notes": ["The remaining notes are on the crystal's structure and ground state.", "In our tests on oxides, the gap in r²SCAN with a U missed measured ones by 0.5 eV on average, and was about as often too wide as too narrow.", "r²SCAN+U+rVV10 can choose the wrong magnetic order, or give one to a crystal that really has none."], "caution": "Some of these results are doubtful; see the notes after them.", "structure": {"cell": {"a": 3.367, "c": 10.059}, "sites": [["Co", "2b", "1/3", "2/3", 0], ["O", "2a", 0, 0, 0.0758], ["H", "2a", 0, 0, 0.1723], ["Cl", "2b", "1/3", "2/3", 0.3424]], "relaxed_in": "r²SCAN+U+rVV10 (U = 2.3 eV on Co)", "starting_structure": "a calculated one from the Alexandria database"}, "ground_state": {"method": "r²SCAN+U+rVV10", "program": "dft", "energy_above_hull_meV_per_atom": 29, "magnetic_order": "antiferromagnetic"}, "notes_on_the_results": {"notes": ["Those differ slightly, which adds to the error of any difference between the runs, and can by itself fail a check.", "One of the crystal's layers was to be taken out into vacuum, but the free layer's band gap or moments differ so much from the crystal's that its magnetic electrons may have settled in another state, so the two energies aren't compared.", "The remaining notes are on the crystal's structure and ground state.", "The crystal lies 29 meV per atom above another structure of this formula, one built by analogy with a form of CuOHCl, in space group P2_1/c."]}, "run_times": {"this_calculation": ["r²SCAN+U+rVV10 single point, 2 runs (spin-polarised): 16 s (8 atoms, 147 k-points) and 22 s (4 atoms, 49 k-points, cell with vacuum) on 4 vCPUs (Intel Xeon).", "r²SCAN+U+rVV10 single point (4 atoms, 49 k-points, spin-polarised, cell with vacuum): 93 s on 4 vCPUs (Intel Xeon).", "Together these used 8.7 vCPU-minutes."]}}